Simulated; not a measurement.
{"formula": "Ba2Ag2In", "space_group": "P4/mbm", "property": "relaxed structure and formation energy", "method": {"name": "r²SCAN", "program": "dft", "known_error": "On alloys and other crystals with few anions or none in our tests, it missed measured formation enthalpies by 0.05 eV per atom and volumes by 1.5% on average. Its competing phases and elements may have used any of our builds. Put on one zero, their energies agreed within 0.13 meV per atom in nine of ten, but about one magnetic run in fifty ended in another state."}, "notes": ["A learned potential took the relaxation's first steps, and DFT finished it. No distortion of lower symmetry was looked for, except any that an order of spins or orbitals brings, so the crystal may be unstable against one.", "The hull is built from a list of measured and predicted phases of these elements, in the same method. Most of those were relaxed by a learned potential and then loosely by DFT, which in a few left the potential's cell as it was.", "In our tests the cohesive energies of 22 transition metals missed by 0.4 eV per atom on average, and a compound carries its elements' errors in proportion.", "The states at the Fermi level are averaged over about 0.1 eV.", "The formation energy is relative to bcc Ba, fcc Ag and tetragonal In."], "values": {"formation_energy_eV_per_atom": -0.324, "energy_above_hull_meV_per_atom": 82, "cohesive_energy_eV_per_atom": 2.77, "band_gap_eV": 0.0, "states_at_fermi_level_per_eV_per_atom": 0.75, "unenhanced_sommerfeld_coefficient_mJ_per_K2_per_mol_of_atoms": 1.77, "density_g_per_cm3": 6.15, "volume_Å3_per_atom": 32.68, "magnetic_order": "none", "dimensions_of_bonding": 3, "is_polar": false, "nearest_neighbours_Å": {"Ag–Ag": 2.81, "Ba–Ag": 3.29, "Ag–In": 3.4}, "neighbours": {"Ba": "6 Ag (2 at 3.29 and 4 at 3.46 Å) and 4 In at 3.84 Å", "Ag": "1 Ag at 2.81 Å, 6 Ba (2 at 3.29 and 4 at 3.46 Å) and 2 In at 3.40 Å", "In": "4 Ag at 3.40 Å and 8 Ba at 3.84 Å [distorted cuboctahedron]"}, "lowest_mixture_of_other_formulas": [{"formula": "BaAg2", "space_group": "P6/mmm", "share_of_atoms": 0.6, "formation_energy_eV_per_atom": -0.291, "structure_is_from": "the Materials Project"}, {"formula": "BaIn", "space_group": "Cmcm", "share_of_atoms": 0.4, "formation_energy_eV_per_atom": -0.579, "structure_is_from": "the Materials Project"}], "energy_above_that_mixture_meV_per_atom": 82}, "structure": {"cell": {"a": 8.492, "c": 4.531}, "sites": [["Ba", "4g", 0.1843, 0.6843, 0], ["Ag", "4h", 0.3832, 0.8832, 0.5], ["In", "2b", 0, 0, 0.5]], "relaxed_in": "r²SCAN", "before_relaxation": {"source": "a calculated one from the Alexandria database", "space_group": "P4/mbm", "cell": {"a": 8.608, "c": 4.538}, "sites": [["Ba", "4g", 0.1827, 0.6827, 0], ["Ag", "4h", 0.3826, 0.8826, 0.5], ["In", "2b", 0, 0, 0.5]]}}, "notes_on_the_results": {"notes": ["Another structure of this formula, one from Alexandria in space group Immm, lies 53 meV per atom below the crystal. That structure has a formation energy of −0.378 eV per atom and 31.6 Å³ per atom, and is listed with 5 atoms in its primitive cell. On its own mesh of k-points, that structure's gap is zero in r²SCAN.", "The BaAg₂ in the mixture lies 7 meV per atom below a measured form, which is in space group Imma (COD 2009180).", "No lower state came from starting with parallel or opposed spins. The first, coarse run had moments, which died in the relaxation."]}, "run_times": {"relaxation_and_ground_state": ["The learned potential PET-MAD, first guess at the structure, which DFT may not use (10 atoms): 7 s on 4 vCPUs (AMD EPYC).", "r²SCAN single point, 9 runs (10 atoms): from 8 s (90 k-points, light settings) to 18 s (252 k-points) on 4 vCPUs (Intel Xeon), summing to 1.9 min.", "r²SCAN single point, 3 runs (20 atoms, spin-polarised, light settings): from 21 s (54 k-points) to 26 s (64 k-points) on 16 vCPUs (Intel Xeon), summing to 73 s.", "r²SCAN relaxation (10 atoms, 128 k-points, spin-polarised, 5 steps): 37 s on 16 vCPUs (Intel Xeon).", "r²SCAN single point with band energies (10 atoms, 160 k-points, bands at 93 k-points): 9 s on 16 vCPUs (Intel Xeon).", "Together these used 40 vCPU-minutes."]}}